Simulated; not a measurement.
{"formula": "AgCrO4", "space_group": "P2_1/c", "property": "electric field gradients and quadrupole couplings", "method": {"name": "r²SCAN", "program": "dft", "known_error": "In our tests on 74 crystals, none a known magnet or with a U, 83 quadrupole couplings lay typically 10% from the measured ones, but small ones can be far off, and in four salts with nearly degenerate d orbitals Fe's Mössbauer splittings were mostly 1.6 to 3 times too large."}, "notes": ["The gradients are for atoms at rest. Vzz is the tensor's principal value of largest size. A coupling is the size of eQVzz/h, for the isotope's tabulated quadrupole moment Q (Stone, IAEA, INDC(NDS)-0833, 2021). A site's number counts its element's sites in the structure's order.", "The gradients are those of the magnetic state, whose order, uneven filling of the orbitals or slight distortion can give a site a gradient or an asymmetry that the structure's symmetry forbids. Where it makes a site's atoms differ, the largest is given. An NQR line leaves out the hyperfine field of that order, which would split it.", "The remaining notes are on the crystal's structure and ground state.", "r²SCAN can choose the wrong magnetic order, or give one to a crystal that really has none."], "caution": "The crystal's structure or ground state is in some doubt; see the notes after the results.", "values": {"sites": {"Ag": {"Vzz_1e21_V_per_m2": -7.71, "asymmetry": 0.49}, "Cr": {"Vzz_1e21_V_per_m2": -2.17, "asymmetry": 0.57, "isotope": "53Cr", "quadrupole_coupling_size_MHz": 7.86, "highest_NQR_line_MHz": 4.14}, "O1": {"Vzz_1e21_V_per_m2": -9.38, "asymmetry": 0.54, "Vzz_axis": "at 86° to its shortest bond (to Cr)", "isotope": "17O", "quadrupole_coupling_size_MHz": 5.8, "highest_NQR_line_MHz": 1.66}, "O2": {"Vzz_1e21_V_per_m2": 6.12, "asymmetry": 0.65, "Vzz_axis": "at 19° to its shortest bond (to Cr)", "isotope": "17O", "quadrupole_coupling_size_MHz": 3.79, "highest_NQR_line_MHz": 1.06}, "O3": {"Vzz_1e21_V_per_m2": -3.55, "asymmetry": 0.52, "Vzz_axis": "at 79° to its shortest bond (to Cr)", "isotope": "17O", "quadrupole_coupling_size_MHz": 2.2, "highest_NQR_line_MHz": 0.63}, "O4": {"Vzz_1e21_V_per_m2": 5.56, "asymmetry": 0.63, "Vzz_axis": "at 31° to its shortest bond (to Cr)", "isotope": "17O", "quadrupole_coupling_size_MHz": 3.44, "highest_NQR_line_MHz": 0.967}}}, "structure": {"cell": {"a": 5.336, "b": 8.566, "c": 8.67, "beta": 120.44}, "sites": [["Ag", "4e", 0.0489, 0.0029, 0.3215], ["Cr", "4e", 0.3482, 0.7048, 0.6137], ["O", "4e", 0.185, 0.6136, 0.0711], ["O", "4e", 0.165, 0.5938, 0.4404], ["O", "4e", 0.3228, 0.2252, 0.8415], ["O", "4e", 0.3497, 0.6289, 0.7883]], "relaxed_in": "r²SCAN", "starting_structure": "a calculated one from the Materials Project"}, "ground_state": {"method": "r²SCAN", "program": "dft", "energy_above_hull_meV_per_atom": 61, "magnetic_order": "antiferromagnetic"}, "notes_on_the_results": {"notes": ["By Löwdin's projections, O1's p orbital along the axis of Vzz holds 1.76 electrons, and the two across it 1.55 each on average; O2's p orbital along the axis of Vzz holds 1.48 electrons, and the two across it 1.62 each on average; O4's p orbital along the axis of Vzz holds 1.49 electrons, and the two across it 1.62 each on average. These counts move charge from anions to cations, so they compare only between sites with like neighbours, and to about 0.03 electron. In our tests such counts followed large changes of a gradient, but not always those of about 10%.", "The remaining notes are on the crystal's structure and ground state.", "The crystal's relaxation moved far from the starting structure.", "Another structure of this formula, one from the Materials Project in space group Cmcm, lies 7 meV per atom below the crystal.", "Without a U, the gap in r²SCAN of a compound with moments on an open d shell can be several times too narrow."]}, "run_times": {"this_property": ["r²SCAN single point with electric field gradients (24 atoms, 120 k-points, spin-polarised): 2.2 min on 16 vCPUs (Intel Xeon).", "r²SCAN single point (24 atoms, 120 k-points, spin-polarised): 2.3 min on 16 vCPUs (Intel Xeon).", "Together these used 73 vCPU-minutes."]}}